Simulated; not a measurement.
{"formula": "LaGaTe2", "space_group": "P2_1/m", "property": "orbital make-up of the electronic states", "method": {"name": "r²SCAN+rVV10, with Löwdin's projections of the states", "program": "our DFT code", "known_error": "In our tests on 61 crystals, our DFT code and VASP agreed within 0.05 eV on a centre and 1 point on a share nine times in ten, but another choice of orbitals often changes a share by 10 to 60% of itself, and typically moves a centre by 0.1 eV, or by 0.3 for an early metal's d and 0.7 for a metal's p."}, "notes": ["Our DFT code projects the states on free atoms' orbitals, made orthogonal by Löwdin's method, and our own script averages over energy, so counts and shares are approximate.", "A shell's centre is the mean energy of the middle 80% of its filled states, over all its element's atoms, and its marks are the means around their 10% and 90% points. Its count includes its share of the bonds, so a formally empty shell has one too.", "Energies are from the valence-band top, and states are counted down to −12 eV, or −17 for La 5d, Ga 4s, Ga 4p, Te 5s and Te 5p. A shell may have gaps between its marks, so its centre is a mean and needn't be a level. Weight in a distant band can pull a mark far out, and the centre too.", "The shares of the highest filled and the lowest empty state are means over any states that are degenerate with them. Those within 0.3 eV can differ, since a flatter band nearby can outweigh that state.", "The rest of the states lies in shells that aren't named, such as most elements' outer s, or in no orbital, as between the atoms. Most metals' empty p shells aren't projected on, so their neighbours' counts and shares take in part of that weight.", "The d shell of La is wide enough to take in part of the neighbours' states, so its weight in the filled states can be too high.", "The f shell of La is empty in the free atom, so its count is mixed in from other states, and its weight in the filled states depends much on the projection.", "r²SCAN puts the empty f levels of La too low, so their share of the lowest empty states can be too high.", "These states are calculated without spin–orbit coupling, which would split Te 5p.", "The remaining notes are on the crystal's structure and ground state.", "The gap in r²SCAN+rVV10 is typically 20 to 30% too narrow, by our tests."], "values": {"filled_shells": {"La 5d": {"electrons_per_atom": 2.0, "centre_eV": null, "lower_mark_eV": null, "upper_mark_eV": -0.7}, "La 4f": {"electrons_per_atom": 0.2, "centre_eV": -1.31, "lower_mark_eV": -4.0, "upper_mark_eV": -0.4}, "Ga 4s": {"electrons_per_atom": 1.5, "centre_eV": -4.71, "lower_mark_eV": -7.8, "upper_mark_eV": -0.6}, "Ga 4p": {"electrons_per_atom": 1.6, "centre_eV": null, "lower_mark_eV": null, "upper_mark_eV": -1.0}, "Te 5s": {"electrons_per_atom": 1.7, "centre_eV": -10.73, "lower_mark_eV": -11.4, "upper_mark_eV": -8.9}, "Te 5p": {"electrons_per_atom": 4.4, "centre_eV": -2.21, "lower_mark_eV": -4.7, "upper_mark_eV": -0.8}}, "shares_within_0.3_eV_of_the_valence_band_top_percent": {"Te 5p": 55, "Ga 4s": 16, "La 5d": 12, "La 4f": 7, "Ga 4p": 7, "Te 5s": 1, "the rest": 2}, "shares_within_0.3_eV_of_the_conduction_band_bottom_percent": {"La 5d": 51, "Ga 4p": 26, "La 4f": 11, "Te 5p": 6, "Ga 4s": 1, "Te 5s": 1, "the rest": 4}, "shares_of_the_highest_filled_state_percent": {"Te 5p": 55, "Ga 4s": 21, "La 4f": 9, "La 5d": 6, "Ga 4p": 6, "the rest": 3}, "shares_of_the_lowest_empty_state_percent": {"La 5d": 52, "Ga 4p": 37, "La 4f": 7, "Te 5p": 2, "the rest": 2}}, "structure": {"cell": {"a": 6.293, "b": 4.503, "c": 8.839, "beta": 110.32}, "sites": [["La", "2e", 0.1359, 0.25, 0.2919], ["Ga", "2e", 0.2663, 0.25, 0.8125], ["Te", "2e", 0.7043, 0.25, 0.4207], ["Te", "2e", 0.7241, 0.25, 0.9306]], "relaxed_in": "r²SCAN+rVV10", "starting_structure": "a calculated one from the Alexandria database"}, "ground_state": {"method": "r²SCAN+rVV10", "program": "our DFT code", "energy_above_hull_meV_per_atom": 23, "magnetic_order": "none"}, "notes_on_the_results": {"notes": ["Part of La 5d lies far down, among the s bands, which pull its lower mark down to −8.7 eV, and can pull its centre too, which comes out at −2.61 eV, so neither is given as a value.", "Part of Ga 4p lies far down, among the s bands, which pull its lower mark down to −11.0 eV, and can pull its centre too, which comes out at −3.82 eV, so neither is given as a value."]}, "run_times": {"this_property": ["Our DFT code, r²SCAN+rVV10 single point with density of states (8 atoms, 90 k-points, 840-point k-mesh for the density of states): 25 s on 16 vCPUs (AMD EPYC)."]}}